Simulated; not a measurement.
{"formula": "Ti8Al2C3N3", "space_group": "P-3m1", "property": "plasma frequency and Fermi velocity", "method": {"name": "r²SCAN", "program": "The DFT code and BoltzTraP2 26.3.1", "known_error": "In our tests on 28 metals, its plasma frequencies missed the measured ones by 13% in the median and were mostly too high, most of all in the magnets Fe and FeSn, at 1.7 and 2.6 times the measured."}, "notes": ["BoltzTraP2 interpolated the bands from 864 irreducible k-points. The sums over the Fermi surface are at 300 K, without spin–orbit coupling. The plasma frequency is Drude's, unscreened. All electrons are taken to have one mean free path λ, which isn't calculated. Correlations that make electrons heavier are left out."], "values": {"plasma_frequency_eV": 2.17, "rms_fermi_velocity_1e5_m_per_s": 2.26, "resistivity_times_mean_free_path_1e-16_ohm_m2": 26.8, "lowest_plasma_frequency_eV": 1.68, "highest_plasma_frequency_eV": 2.38, "resistivity_times_mean_free_path_along_best_axis_1e-16_ohm_m2": 23.0, "resistivity_times_mean_free_path_along_worst_axis_1e-16_ohm_m2": 39.6}, "structure": {"cell": {"a": 3.031, "c": 23.427}, "sites": [["Ti", "2c", 0, 0, 0.1552], ["Ti", "2c", 0, 0, 0.3482], ["Ti", "2d", "1/3", "2/3", 0.0516], ["Ti", "2d", "1/3", "2/3", 0.447], ["Al", "2d", "1/3", "2/3", 0.2527], ["C", "1a", 0, 0, 0], ["C", "2d", "1/3", "2/3", 0.8909], ["N", "1b", 0, 0, 0.5], ["N", "2d", "1/3", "2/3", 0.6041]], "relaxed_in": "r²SCAN", "starting_structure": "a calculated one from the Open Quantum Materials Database"}, "ground_state": {"method": "r²SCAN", "program": "dft", "energy_above_hull_meV_per_atom": 23, "magnetic_order": "none"}, "notes_on_the_results": {"notes": ["The plasma frequency is 2.38 eV in the ab plane and 1.68 along c, with a root mean square of 2.17. On their own k-mesh, these sums have 0.41 states per eV and atom at the Fermi level.", "The resistivity times λ is 23.0 × 10⁻¹⁶ Ω m² in the ab plane and 39.6 along c, with a harmonic mean of 26.8."]}, "run_times": {"this_property": ["r²SCAN single point with band energies, 7 runs (16 atoms, 338 k-points): from 10 s (bands at 54 k-points) to 26 s (bands at 864 k-points) on 16 vCPUs (AMD EPYC), summing to 2.1 min.", "BoltzTraP2, band interpolation and Boltzmann transport, 4 runs (16 atoms, 7 bands): from 3 s (54 irreducible k-points) to 7 s (864 irreducible k-points) on 4 vCPUs (AMD EPYC), summing to 17 s.", "Together these used 34 vCPU-minutes."]}}